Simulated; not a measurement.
{"layers_of": "NH", "formula": "HN", "series": "Only the coverage changes.", "face": "C49-TiSi₂(021)", "about": "Part of a network of reactions for the thermal atomic layer deposition of TiSi2 on itself. The slab was cut from the crystal at rev-vdW-DF2's lattice (a = 3.537, b = 13.585, c = 3.572 Å), and is 8.6 Å thick, with its lowest 56% of atoms held and Si outermost. In rev-vdW-DF2 it had the lowest surface energy, by only 0.1%, of 34 endings of 9 low-index faces that aren't polar, each in its smallest cell, at chemical potentials midway between those of the film's equilibria with its two neighbouring solids. In rev-vdW-DF2's tests of this slab with Cl, CO and an adatom, a finer k-mesh than the energies' moved an energy of adsorption by up to 0.010 eV (0.7%), a wider cell (where the site was the same) by 0.01 eV (0.8%), and more held layers by 0.04 eV (3.3%), where the percentages are of those energies' mean size. By rev-vdW-DF2's static energies this ending would take up more Si even at the film's Si-poor limit, so a lone fragment here binds to a face that would probably be partly covered. The solid TiSi2 of a cycle's reactions is the usual form, against which this one's static energy is -0.015 eV an atom in rev-vdW-DF2. The film is taken to be this form of the crystal, though it may grow in another, or be amorphous.", "method": "Plane-wave PAW DFT in our DFT code. rev-vdW-DF2 made the structures and vibrations, from starts that learned potentials proposed, and r²SCAN+rVV10, optB88-vdW and RPBE are single points on those structures. optB88-vdW is close kin to rev-vdW-DF2, so their agreement shows little. RPBE has no dispersion, so it binds large fragments too weakly, to the slab and to each other. A star marks what is adsorbed. Energies are electronic, with no zero-point energy unless they say so. PET-MAD ran with D3 dispersion. The slab is Ti30Si60, with its lowest 50 atoms held, in a cell of 1.36 nm² by 25 Å, with a dipole correction. Its k-mesh is 2×2 shifted for structures and 3×3 for energies, which are extrapolated from a Gaussian smearing of 0.2 eV. Each energy had a search for lower electronic states. rev-vdW-DF2's also tested for a magnet, and the other methods have spin only where it found one. Each layer is the lowest that was found with every copy whole and touching the slab, and with no atom of the slab over about 1.8 Å from its site. It has to repeat with the cell, so an order that doesn't fit is missed. Copies may not come within bonding distance, of about 1.25 single bonds, except by metal, Si or B atoms, or as bare P. Nothing here tests a layer against breaking up, or against a compound of the film.", "known_errors": ["Against 9 binding energies of H, O and small molecules on Ru, Rh and Ir, derived from measurements, the mean absolute error was 0.33 eV (29% of the mean size) in rev-vdW-DF2, 0.49 (43%) in r²SCAN+rVV10, 0.33 (29%) in optB88-vdW and 0.29 (25%) in RPBE. In rev-vdW-DF2, all of them were too strong. RPBE's error is mostly that of NH₃ and two alkanes, which it binds too weakly or not at all. In rev-vdW-DF2, 7 differences between them of over 0.2 eV (0.61 on average) were 25% off, and 100% had the right sign. So rev-vdW-DF2 missed our pass mark (0.2 eV and 25%, with differences under 50% off and 85% right in sign). Trends between faces are barely tested. No measured case had a halogen, a precursor or a large ligand, or was on Mo or a compound.", "Against the 7 densest layers seen in vacuum on Ru and Rh, the mean absolute error was 0.10 of a layer (17% of the mean size) in rev-vdW-DF2, 0.14 (23%) in r²SCAN+rVV10, 0.10 (17%) in optB88-vdW and 0.08 (14%) in RPBE. Ours end where one more molecule binds by under 30 kT, partly at assumed temperatures, and Cl's and Br's were 56% and 31% too dense in rev-vdW-DF2, though slow sticking may limit the measured ones. Against 2 measured falls of binding with coverage on Ru, the mean absolute error was 0.18 eV (41% of the mean size) in rev-vdW-DF2, 0.15 (34%) in r²SCAN+rVV10, 0.18 (40%) in optB88-vdW and 0.07 (16%) in RPBE. So rev-vdW-DF2 met our pass mark (20% in the layers, and 0.2 eV and 50% in the falls). No measured case was of a large ligand, or on Mo or a compound.", "For 42 random fragments and faces, a search twice as long from another seed differed by 0.010 eV a copy on average over 216 counts (4% of their mean change with coverage), and 0.24 at worst, where no atom of the slab had moved by over 0.8 Å. Where one had, it was 0.037 eV a copy on average over 69 counts (11% of their mean change with coverage), and 0.23 at worst.", "In 54 random cases with no spin in the narrower cells, VASP's r²SCAN+rVV10 gave the changes in a copy's mean energy with coverage within 0.011 eV of this program's on average (2.4% of their mean size), and 0.05 eV at worst."], "search": "At each count the learned potential PET-MAD began 48 to 112 relaxations, of ordered and random arrangements and of changes to the lowest. Another learned potential also ranked the lowest, with short anneals. DFT relaxed up to 4 of each count, and a lower one may exist.", "reaction": "NH3(g) → NH* + H2(g)", "how_to_read": "A further copy's energy is the mean for those added since the row before. Structures have z from the clean slab's highest atom. Distances between copies leave out H. Only the last listed copy vibrates, with everything else still, and it needn't be a typical one.", "clean_face_in_rev-vdW-DF2": {"sides_Å": [[11.71, 0.0], [-1.65, 11.59]], "repeats_of_its_smallest_cell": 5, "work_function_eV": 4.95, "highest_atoms_Å": "Si 8.72 1.95 -2.32; Si 6.04 4.27 -2.32; Si 9.74 11.22 -2.32; Si 0.70 8.90 -2.32; Si 3.37 6.58 -2.32; Si 4.95 11.10 -1.83; Si 3.93 1.83 -1.83; Si 7.62 8.78 -1.83; Si 10.29 6.46 -1.83; Si 1.26 4.14 -1.83; Ti 3.24 9.13 -1.30; Ti 0.57 11.44 -1.30; Ti 5.91 6.81 -1.30; Ti 8.58 4.49 -1.31; Ti 11.25 2.17 -1.31; Ti 6.46 2.05 -1.03; Ti 3.79 4.37 -1.03; Ti 7.48 11.32 -1.03; Ti 10.16 9.00 -1.03; Ti 1.12 6.68 -1.03; Si 4.80 0.13 -0.28; Si 2.12 2.45 -0.28; Si 5.81 9.41 -0.28; Si 8.49 7.08 -0.28; Si -0.55 4.76 -0.28; Si 0.87 9.10 0.00; Si 9.91 11.42 0.00; Si 3.55 6.78 0.00; Si 6.22 4.46 0.00; Si 8.89 2.14 0.00"}, "layers": [{"copies": 1, "per_nm²": 0.7, "each_further_copy_eV": {"rev-vdW-DF2": -0.88, "r²SCAN+rVV10": -0.83, "optB88-vdW": -0.94, "RPBE": -0.35, "range": "0.59 eV, 79% of their mean size (0.11 eV without RPBE)", "signs": "agree"}, "in_rev-vdW-DF2": {"copies_by_their_bonds": {"N to 1 Si and 2 Ti": 1}, "bonds_to_the_slab_Å": {"N–Si": "1.76", "N–Ti": "2.15 to 2.16"}, "mean_bader_charge_e": -1.29, "work_function_eV": 4.77, "largest_move_of_a_slab_atom_Å": 0.31, "the_last_copy's_wavenumbers_cm-1": "331 369 621 642 804 3434", "structure_Å": "N 8.97 10.33 0.39; H 8.69 10.02 1.32"}}, {"copies": 3, "per_nm²": 2.2, "each_further_copy_eV": {"rev-vdW-DF2": -0.77, "r²SCAN+rVV10": -0.72, "optB88-vdW": -0.83, "RPBE": -0.25, "range": "0.58 eV, 90% of their mean size (0.11 eV without RPBE)", "signs": "agree"}, "mean_of_all_copies_eV": {"rev-vdW-DF2": -0.81, "r²SCAN+rVV10": -0.76, "optB88-vdW": -0.87, "RPBE": -0.29}, "in_rev-vdW-DF2": {"copies_by_their_bonds": {"N to 1 Si and 2 Ti": 3}, "bonds_to_the_slab_Å": {"N–Si": "1.76", "N–Ti": "2.16 to 2.19"}, "to_the_nearest_other_copy_Å": "3.40 to 7.14", "mean_bader_charge_e": -1.29, "work_function_eV": 4.4, "largest_move_of_a_slab_atom_Å": 0.34, "the_last_copy's_wavenumbers_cm-1": "328 362 617 635 793 3433", "structure_Å": "N -0.11 8.07 0.41; H -0.35 7.75 1.35; N 9.03 10.30 0.41; H 8.75 10.02 1.35; N 5.29 3.40 0.39; H 5.01 3.08 1.31"}}, {"copies": 5, "per_nm²": 3.7, "each_further_copy_eV": {"rev-vdW-DF2": -0.67, "r²SCAN+rVV10": -0.66, "optB88-vdW": -0.75, "RPBE": -0.18, "range": "0.57 eV, 101% of their mean size (0.09 eV without RPBE)", "signs": "agree"}, "mean_of_all_copies_eV": {"rev-vdW-DF2": -0.75, "r²SCAN+rVV10": -0.72, "optB88-vdW": -0.82, "RPBE": -0.24}, "in_rev-vdW-DF2": {"copies_by_their_bonds": {"N to 1 Si and 2 Ti": 4, "N to 2 Si and 1 Ti": 1}, "bonds_to_the_slab_Å": {"N–Si": "1.75 to 1.84", "N–Ti": "2.17 to 2.27"}, "to_the_nearest_other_copy_Å": "2.90 to 3.48", "mean_bader_charge_e": -1.35, "work_function_eV": 4.15, "largest_move_of_a_slab_atom_Å": 0.49, "the_last_copy_is_bonded": "N to 1 Si and 2 Ti", "the_last_copy's_wavenumbers_cm-1": "304 365 631 676 825 3387", "structure_Å": "N 5.37 3.34 0.41; H 5.07 3.07 1.35; N -0.11 8.18 0.38; H -0.40 7.82 1.30; N 7.98 1.05 0.43; H 7.72 0.77 1.38; N 0.17 11.05 0.72; H 0.72 11.69 1.30; N 9.07 10.38 0.40; H 8.80 10.02 1.32"}}, {"copies": 8, "per_nm²": 5.9, "each_further_copy_eV": {"rev-vdW-DF2": -0.56, "r²SCAN+rVV10": -0.61, "optB88-vdW": -0.62, "RPBE": -0.1, "range": "0.52 eV, 110% of their mean size (0.06 eV without RPBE)", "signs": "agree"}, "mean_of_all_copies_eV": {"rev-vdW-DF2": -0.68, "r²SCAN+rVV10": -0.68, "optB88-vdW": -0.75, "RPBE": -0.19}, "in_rev-vdW-DF2": {"copies_by_their_bonds": {"N to 1 Si and 2 Ti": 4, "N to 2 Si and 1 Ti": 3, "N to 1 Si and 1 Ti": 1}, "bonds_to_the_slab_Å": {"N–Si": "1.70 to 1.88", "N–Ti": "2.02 to 2.38"}, "to_the_nearest_other_copy_Å": "2.73 to 3.50", "mean_bader_charge_e": -1.4, "work_function_eV": 3.68, "largest_move_of_a_slab_atom_Å": 0.73, "the_last_copy_is_bonded": "N to 1 Si and 2 Ti", "the_last_copy's_wavenumbers_cm-1": "290 369 642 664 789 3402", "structure_Å": "N 0.16 5.65 0.67; H -0.06 5.97 1.62; N 5.38 3.36 0.42; H 5.07 3.12 1.36; N 2.69 10.07 0.65; H 3.20 9.75 1.49; N 0.05 8.36 0.48; H -0.31 8.09 1.41; N 10.58 2.99 0.81; H 11.11 2.59 1.59; N 0.10 11.21 0.82; H 0.61 11.93 1.35; N 8.11 1.18 0.50; H 7.82 0.90 1.44; N 9.05 10.38 0.41; H 8.81 10.04 1.34"}}, {"copies": 10, "per_nm²": 7.4, "each_further_copy_eV": {"rev-vdW-DF2": -0.3, "r²SCAN+rVV10": -0.22, "optB88-vdW": -0.36, "RPBE": 0.18, "range": "0.54 eV, 204% of their mean size (0.14 eV without RPBE)", "signs": "differ, but only by RPBE's"}, "mean_of_all_copies_eV": {"rev-vdW-DF2": -0.6, "r²SCAN+rVV10": -0.59, "optB88-vdW": -0.67, "RPBE": -0.11}, "in_rev-vdW-DF2": {"copies_by_their_bonds": {"N to 1 Si and 2 Ti": 5, "N to 2 Si and 1 Ti": 5}, "bonds_to_the_slab_Å": {"N–Si": "1.71 to 1.87", "N–Ti": "2.18 to 2.45"}, "to_the_nearest_other_copy_Å": "2.83 to 3.58", "mean_bader_charge_e": -1.42, "work_function_eV": 3.36, "largest_move_of_a_slab_atom_Å": 0.71, "the_last_copy_is_bonded": "N to 1 Si and 2 Ti", "the_last_copy's_wavenumbers_cm-1": "327 404 674 689 830 3382", "structure_Å": "N 5.54 3.47 0.53; H 5.25 3.22 1.47; N 7.96 1.00 0.45; H 7.70 0.77 1.41; N 9.08 10.28 0.45; H 8.83 9.94 1.38; N 2.78 5.93 0.50; H 2.41 5.62 1.41; N 0.27 10.90 0.86; H 0.81 11.55 1.43; N 2.66 8.89 0.90; H 3.21 9.55 1.45; N 8.03 5.38 0.70; H 8.58 5.00 1.48; N 5.27 7.81 0.67; H 5.77 7.51 1.51; N 0.46 3.19 0.59; H 0.18 2.86 1.51; N -0.04 8.08 0.37; H -0.31 7.73 1.29"}}, {"copies": 13, "per_nm²": 9.6, "mean_of_all_copies_eV": {"rev-vdW-DF2": -0.55, "r²SCAN+rVV10": -0.56, "optB88-vdW": -0.62, "RPBE": -0.06}, "in_rev-vdW-DF2": {"copies_by_their_bonds": {"N to 2 Si and 1 Ti": 5, "N to 1 Si and 2 Ti": 4, "N to 1 Si and 1 Ti": 3, "N to 2 Si": 1}, "bonds_to_the_slab_Å": {"N–Si": "1.68 to 1.85", "N–Ti": "2.01 to 2.50"}, "to_the_nearest_other_copy_Å": "2.61 to 2.98", "mean_bader_charge_e": -1.41, "work_function_eV": 3.37, "largest_move_of_a_slab_atom_Å": 1.46, "the_last_copy_is_bonded": "N to 1 Si and 1 Ti", "the_last_copy's_wavenumbers_cm-1": "257 356 518 689 799 3405", "structure_Å": "N 0.43 5.53 0.61; H 1.16 4.86 0.90; N 5.38 3.41 0.49; H 5.23 3.15 1.47; N 2.65 9.70 0.87; H 2.88 8.92 1.50; N 0.01 8.31 0.43; H -0.25 7.92 1.34; N 6.98 7.65 0.64; H 6.66 7.20 1.51; N 10.57 3.16 0.83; H 11.09 2.77 1.62; N 5.48 0.82 0.77; H 4.52 1.13 0.94; N 5.46 10.04 1.08; H 5.95 10.27 1.95; N 0.21 11.20 0.74; H 0.69 11.82 1.40; N 9.20 5.76 0.77; H 8.70 5.42 1.59; N 8.23 1.18 0.53; H 7.85 1.00 1.46; N 9.07 10.37 0.41; H 8.86 10.05 1.36; N 2.67 3.38 0.70; H 3.06 3.04 1.58"}}, {"copies": 15, "per_nm²": 11.1, "mean_of_all_copies_eV": {"rev-vdW-DF2": -0.49, "r²SCAN+rVV10": -0.52, "optB88-vdW": -0.57, "RPBE": 0.0}, "in_rev-vdW-DF2": {"copies_by_their_bonds": {"N to 2 Si and 1 Ti": 7, "N to 1 Si and 2 Ti": 4, "N to 1 Si and 1 Ti": 2, "N to 2 Si": 1, "N to 2 Si and 2 Ti": 1}, "bonds_to_the_slab_Å": {"N–Si": "1.70 to 1.96", "N–Ti": "2.08 to 2.48"}, "to_the_nearest_other_copy_Å": "2.58 to 2.90", "mean_bader_charge_e": -1.43, "work_function_eV": 3.17, "largest_move_of_a_slab_atom_Å": 1.22, "the_last_copy_is_bonded": "N to 2 Si and 1 Ti", "the_last_copy's_wavenumbers_cm-1": "331 473 654 693 951 3346", "structure_Å": "N 2.61 9.99 0.65; H 3.11 9.73 1.51; N 0.22 11.33 0.89; H 0.84 11.93 1.44; N 9.20 10.79 0.51; H 9.01 10.45 1.46; N 9.52 4.26 0.77; H 9.24 4.99 1.44; N 6.92 3.68 1.44; H 6.37 3.17 2.14; N 3.06 4.40 0.94; H 3.75 3.82 1.45; N 2.88 2.21 -0.46; H 3.54 1.94 0.30; N 0.39 2.16 0.70; H -0.33 2.51 1.34; N 5.41 6.11 0.91; H 5.83 6.65 1.67; N 5.40 1.06 0.62; H 5.93 0.70 1.42; N 6.45 10.21 0.82; H 7.04 9.72 1.51; N 8.39 1.32 0.57; H 8.02 0.81 1.39; N -0.02 8.36 0.51; H -0.39 8.09 1.43; N 2.68 7.31 0.39; H 2.33 7.66 1.30; N 0.57 4.96 0.58; H 0.49 5.24 1.57"}}, {"copies": 20, "per_nm²": 14.7, "mean_of_all_copies_eV": {"rev-vdW-DF2": -0.5, "r²SCAN+rVV10": -0.54, "optB88-vdW": -0.6, "RPBE": 0.01}, "in_rev-vdW-DF2": {"copies_by_their_bonds": {"N to 2 Si": 6, "N to 1 Si and 2 Ti": 6, "N to 2 Si and 1 Ti": 4, "N to 1 Si and 1 Ti": 3, "N to 2 Si and 2 Ti": 1}, "bonds_to_the_slab_Å": {"N–Si": "1.69 to 1.88", "N–Ti": "2.07 to 2.41"}, "to_the_nearest_other_copy_Å": "2.54 to 2.99", "mean_bader_charge_e": -1.44, "work_function_eV": 2.87, "largest_move_of_a_slab_atom_Å": 1.44, "the_last_copy_is_bonded": "N to 1 Si and 2 Ti", "the_last_copy's_wavenumbers_cm-1": "386 462 696 707 1085 3250", "structure_Å": "N 2.79 9.79 0.83; H 3.00 9.19 1.64; N 0.32 11.25 0.80; H 0.90 11.89 1.36; N 9.07 10.87 0.59; H 8.90 10.55 1.55; N 7.58 8.36 1.48; H 7.16 7.90 2.29; N 10.03 3.61 1.69; H 10.19 3.59 2.70; N 7.28 3.71 2.14; H 7.69 4.08 2.99; N 2.67 4.09 0.96; H 3.20 3.54 1.65; N 3.01 1.92 -0.59; H 3.68 1.57 0.15; N 0.42 1.99 0.62; H -0.34 2.46 1.18; N 4.85 5.58 1.97; H 4.60 5.42 2.95; N 5.39 0.89 0.63; H 5.70 1.22 1.56; N 5.72 10.41 0.99; H 6.03 10.71 1.92; N 8.26 1.45 0.56; H 7.86 0.98 1.39; N 5.38 3.40 0.27; H 4.92 2.78 0.94; N 9.61 6.43 1.64; H 9.03 6.11 2.42; N 0.11 8.37 0.50; H -0.12 8.02 1.43; N 2.57 7.02 0.53; H 2.17 7.39 1.40; N 0.21 5.35 0.38; H 0.73 5.34 1.27; N 6.99 5.65 0.08; H 7.43 6.36 0.67; N 5.09 7.96 0.09; H 4.89 7.58 1.02"}}, {"copies": 21, "per_nm²": 15.5, "mean_of_all_copies_eV": {"rev-vdW-DF2": -0.45, "r²SCAN+rVV10": -0.49, "optB88-vdW": -0.56, "RPBE": 0.06}, "in_rev-vdW-DF2": {"copies_by_their_bonds": {"N to 1 Si and 2 Ti": 8, "N to 2 Si": 5, "N to 2 Si and 1 Ti": 5, "N to 1 Si and 1 Ti": 1, "N to 1 Si": 1, "N to 2 Si and 2 Ti": 1}, "bonds_to_the_slab_Å": {"N–Si": "1.66 to 1.89", "N–Ti": "2.03 to 2.54"}, "to_the_nearest_other_copy_Å": "2.53 to 2.84", "mean_bader_charge_e": -1.43, "work_function_eV": 3.42, "largest_move_of_a_slab_atom_Å": 1.55, "the_last_copy_is_bonded": "N to 2 Si", "the_last_copy's_wavenumbers_cm-1": "300 325 559 634 979 3439", "structure_Å": "N 5.08 5.53 2.00; H 4.81 5.34 2.97; N 9.79 6.45 1.44; H 9.30 5.98 2.21; N 9.27 1.26 0.61; H 9.80 1.07 1.49; N 5.79 0.95 0.61; H 5.75 1.30 1.57; N 5.71 10.34 1.23; H 6.24 11.13 1.62; N 7.72 8.37 1.49; H 7.38 8.04 2.40; N 2.82 4.18 1.03; H 3.30 3.49 1.60; N 0.50 2.16 0.75; H 0.02 2.41 1.64; N 0.43 5.11 0.67; H 0.70 5.47 1.59; N 5.20 8.01 0.12; H 4.95 7.67 1.06; N 2.97 1.98 -0.71; H 3.51 1.70 0.12; N 0.01 0.65 2.80; H -0.21 -0.11 3.45; N 9.48 10.75 0.42; H 8.97 10.37 1.24; N 2.71 7.05 0.56; H 2.30 7.43 1.42; N 2.14 -0.24 0.80; H 2.85 0.30 1.33; N 0.21 8.39 0.54; H -0.06 8.12 1.49; N 2.87 9.88 0.79; H 3.05 9.36 1.66; N 7.11 5.57 0.06; H 7.57 6.27 0.65; N 5.33 3.41 0.24; H 4.89 2.78 0.92; N 9.83 3.77 0.34; H 10.21 3.51 1.26; N 7.44 3.46 1.95; H 7.85 3.60 2.87"}}, {"copies": 22, "per_nm²": 16.2, "mean_of_all_copies_eV": {"rev-vdW-DF2": -0.26, "r²SCAN+rVV10": -0.29, "optB88-vdW": -0.34, "RPBE": 0.25}, "in_rev-vdW-DF2": {"copies_by_their_bonds": {"N to 2 Si and 1 Ti": 6, "N to 1 Si and 2 Ti": 5, "N to 1 Si and 1 Ti": 4, "N to 2 Si": 4, "N to 1 Si": 2, "N to 2 Si and 2 Ti": 1}, "bonds_to_the_slab_Å": {"N–Si": "1.63 to 1.97", "N–Ti": "2.00 to 2.35"}, "to_the_nearest_other_copy_Å": "2.51 to 2.79", "mean_bader_charge_e": -1.4, "work_function_eV": 4.39, "largest_move_of_a_slab_atom_Å": 1.69, "the_last_copy_is_bonded": "N to 1 Si and 2 Ti", "the_last_copy's_wavenumbers_cm-1": "325 424 682 960 1160 2861", "structure_Å": "N 0.36 5.60 0.67; H 0.15 5.86 1.63; N 9.32 7.91 0.54; H 10.08 7.50 1.10; N -0.48 10.20 1.77; H -0.66 10.15 2.78; N 2.16 10.50 2.36; H 2.73 9.73 2.76; N 3.12 5.90 0.40; H 2.49 5.41 1.07; N 3.80 9.78 0.57; H 3.64 9.13 1.38; N 9.04 10.57 0.33; H 8.80 9.89 1.07; N 3.62 7.68 2.62; H 3.27 7.38 3.52; N 9.64 4.21 0.54; H 9.54 4.95 1.26; N 2.18 3.34 -0.26; H 1.69 3.87 0.49; N 3.44 1.29 1.31; H 3.30 1.49 2.31; N 7.50 5.80 0.16; H 7.80 6.03 1.13; N 6.56 10.34 0.67; H 6.94 10.12 1.60; N 5.35 5.28 1.91; H 5.69 5.13 2.86; N 5.46 7.68 0.53; H 6.32 7.64 1.10; N 0.47 1.45 0.76; H 0.05 1.90 1.60; N 6.07 0.77 0.91; H 6.90 0.15 1.06; N 9.27 2.72 2.82; H 8.82 2.16 3.54; N 9.43 1.45 0.26; H 9.86 0.91 1.03; N 7.08 3.21 0.85; H 6.52 2.58 1.46; N 4.70 2.62 -0.68; H 4.38 2.32 0.29; N 1.54 8.28 0.52; H 2.14 7.90 1.31"}}], "denser_layers": "The search stopped once further copies bound over 3.5 eV more weakly than a lone one on PET-MAD. Beyond 21 in the cell further copies bind over 3.5 eV more weakly than a lone one in rev-vdW-DF2, so those rows are forced packings. A real layer may saturate well before that, or take up more by rebuilding the face further.", "unevenness": "In rev-vdW-DF2 these counts lie above patches of a thinner and a denser layer: 13 (0.27 eV a cell), 15 (0.73 eV a cell). Either the copies gather into islands, or the denser layer rebuilds the face, or the cell or the search missed a lower arrangement.", "whether_the_methods_agree_on_further_copies": {"margin_eV": 0.05, "on_each_member's_sign": {"agree": 4, "disagree": 1}, "on_each_pair's_order": {"agree": 10, "disagree": 0}}, "doubts": ["Some of these results are doubtful; see the notes after them."], "notes_on_the_results": {"doubts": ["With 13, 15, 20, 21, 22 in the cell, atoms of the slab move by up to 1.7 Å, which the listed structures don't show. So those energies include a lifting of atoms or a rebuilding of the face, which wasn't searched for itself. They can lie several eV a cell above the lowest, so no further copy's energy is listed between such a row and the next."]}, "run_times": ["a search for a fragment's layers with the learned potential PET-MAD (140 atoms): 4,083 s on 16 vCPUs (AMD EPYC).", "anneals by molecular dynamics, and relaxations with a learned potential, and not DFT, 10 runs (92 to 134 atoms): 122 to 189 s each on one shared H100.", "relaxations with a learned potential, and not DFT, 10 runs (92 to 134 atoms): 1 to 4 s each on one shared H100.", "rev-vdW-DF2 relaxation of a slab in our DFT code, 40 runs (90 to 134 atoms): 52 to 529 s each on 16 vCPUs (AMD EPYC, Intel Xeon).", "rev-vdW-DF2 single point on a slab in our DFT code, with a search for lower electronic states, 12 runs (90 to 134 atoms): 31 to 644 s each on 16 vCPUs (AMD EPYC, Intel Xeon).", "r²SCAN+rVV10 single point on a slab in our DFT code, with a search for lower electronic states, 11 runs (90 to 134 atoms): 119 to 703 s each on 16 vCPUs (AMD EPYC, Intel Xeon).", "optB88-vdW single point on a slab in our DFT code, with a search for lower electronic states, 11 runs (90 to 134 atoms): 33 to 106 s each on 16 vCPUs (AMD EPYC, Intel Xeon).", "RPBE single point on a slab in our DFT code, with a search for lower electronic states, 11 runs (90 to 134 atoms): 33 to 95 s each on 16 vCPUs (AMD EPYC, Intel Xeon).", "rev-vdW-DF2 force constants of an adsorbate by finite differences in our DFT code, 10 runs (92 to 134 atoms): 185 to 567 s each on 16 vCPUs (AMD EPYC, Intel Xeon)."]}